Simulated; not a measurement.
{"formula": "CaY2Mg6", "space_group": "P6/mmm", "property": "magnetic ground state among collinear orders", "method": {"name": "r²SCAN", "program": "dft", "known_error": "On metals with no moment on V to Ni or in an f shell in our tests, it told rightly whether a magnet has a net moment or is an antiferromagnet in 4 of 7, gave moments to 7 of 18 that have no magnetic order, and made weak magnets' moments several times too large. Its competing phases and elements may have used any of our builds. Put on one zero, their energies agreed within 0.13 meV per atom in nine of ten, but about one magnetic run in fifty ended in another state."}, "notes": ["The moments are spins alone, and a site's is that within a sphere whose radius is about 0.4 of its atom's shortest bond.", "The polarisation is averaged over about 0.1 eV."], "caution": "Some of these results are doubtful; see the notes after them.", "values": {"magnetic_order": "ferromagnetic", "kind_of_order_is_decided_in_this_method": false, "net_moment_μB_per_formula_unit": 0.69, "magnetisation_T": 0.033, "site_moments_μB": {"Y": 0.13}, "spin_polarisation_at_fermi_level_percent": 1}, "structure": {"cell": {"a": 9.075, "c": 3.431}, "sites": [["Ca", "1a", 0, 0, 0], ["Y", "2c", "1/3", "2/3", 0], ["Mg", "6k", 0.337, 0, 0.5]], "relaxed_in": "r²SCAN", "starting_structure": "a calculated one from the Alexandria database"}, "ground_state": {"method": "r²SCAN", "program": "dft", "energy_above_hull_meV_per_atom": 58}, "notes_on_the_results": {"notes": ["The magnetic order is undecided, since the lowest states are too close to rank with confidence. One of them has no moments, and the values are for another. DFT often gives a metal weak moments that the real one lacks, so this one's may not be real.", "This is the lowest state found from six collinear starts. With the two compared states relaxed and with the full k-points, the best other state, which has no moments, lies 1.0 meV per Y higher."]}}